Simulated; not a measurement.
{"material": "Nb₃Sn on O-terminated diamond(111)", "family": "contacts to diamond", "design": {"semiconductor": "diamond", "face": "(111)", "contact": "Nb3Sn", "termination": "O"}, "name": "Nb₃Sn on O-terminated diamond(111)", "semiconductor": "diamond", "semiconductor_face": "(111)", "contact": "Nb3Sn", "contact_structure": "relaxed from COD 1523423", "contact_space_group": "Pm-3n", "spin": "none, so any magnetic order is left out", "terminating_element": "O", "segregated_element": null, "method": "Periodic cells of alternating semiconductor and contact, each with two interfaces and its own orientation of the contact, which takes the strain. The learned potential PET-MAD chose each cell's endings and arrangement. Our DFT code then relaxed all but the semiconductor's middle in r²SCAN (PAW, 480 eV). A barrier joins r²SCAN's Fermi level to the bulk's HSE06 band edges through the electrostatic potential in that middle, with spin–orbit coupling in the valence edge. It and the interface energy are means of the cell's two interfaces. The interface energy is against the bulk semiconductor and the strained contact, whose strain energy is the learned potential's, at the chemical potentials given, which are in the middle of any range that is left free, and against the pure element for any added atoms. That with no reservoir has each cell at the potentials that favour it least, of those that the two crystals allow. A relaxation has settled once its forces are under 0.12 eV/Å and the next step promises under 0.03 eV, or once they are under 0.35 eV/Å and two steps have gained under 0.03 eV.", "check_against_measurements": {"summary": "This method failed its comparison with measurements on such contacts. Against published hole barriers of 38 contacts on bare or terminated diamond, it was 0.62 eV off (root mean square), and 0.31 eV too high on average. The difference between two contacts or terminations was 0.66 eV off, which ties with the 0.67 eV of predicting none. Compounds and interface energies are unchecked. That comparison came before terminated faces were made to keep their order, and a rerun of most of those cases was no better. The calculated gap is 5.30 eV, against a measured 5.47 (as quoted by Baumann and Nemanich, Journal of Applied Physics 83, 2072, 1998). So these values are this method's, and aren't known to be a real contact's.", "properties": {}}, "notes": ["the interface energy includes the added atoms' binding, against their own gas or crystal, so it can be negative", "every interface is clean and at 0 K; the search lets the outer 3 to 4 Å of each crystal mix, which for a reactive metal can take up most or all of the contact, as that may be only 11 Å thick", "the search is short and can miss the lowest arrangement, and the barriers have no image lowering or band bending", "the k-mesh is shifted to leave out the zone's centre, so states at a band's very edge aren't sampled; a negative barrier means that the Fermi level lies in the band, and its size is rough", "VASP supplied the band edges' small steps from the k-mesh to the true extrema, and the spin–orbit shift", "each face has one terminating atom for each of its outer atoms, and the search favoured arrangements that keep that layer on it under the contact"], "electron_barrier_eV": 4.0, "hole_barrier_eV": 1.3, "hse06_band_gap_eV": 5.3, "interface_energy_J_per_m2": -3.72, "interface_energy_with_no_reservoir_J_per_m2": -3.64, "values_are": "means over the cells", "cells_without_a_result": 0, "barrier_standard_error_eV": 0.37, "barrier_standard_error_is": "from the 0.52 eV by which such a contact's cells usually scatter", "chemical_potentials_against_the_elements_eV": {"C": 0.0, "Nb": -0.17, "Sn": -0.51}, "cells": [{"contact_face": "(111)", "contact_strains_percent": [0.7, 0.7], "area_angstrom2": 49.4, "formula": "C198Nb24O18Sn9", "electron_barrier_eV": 4.0, "hole_barrier_eV": 1.29, "interface_energy_J_per_m2": -3.72, "k_mesh": [4, 4, 1], "largest_force_eV_per_angstrom": 0.245, "relaxation_settled": true, "thickest_mixed_layer_angstrom": 0.0, "contact_atoms": 33, "contact_atoms_over_3.6_angstrom_from_the_semiconductors": 25, "structure_from_the_learned_potential": {"lattice_angstrom": [[7.553, 0.0, 0.0], [-3.777, 6.541, 0.0], [1.263, 2.18, 38.101]], "species": ["Sn", "Nb", "Nb", "Nb", "Sn", "Nb", "Nb", "Nb", "Sn", "O", "O", "O", "O", "O", "O", "O", "O", "O", "C", "C", "C", "C", "C", "C", "C", "C", "C", "C", "C", "C", "C", "C", "C", "C", "C", "C", "C", "C", "C", "C", "C", "C", "C", "C", "C", "C", "C", "C", "C", "C", "C", "C", "C", "C", "C", "C", "C", "C", "C", "C", "C", "C", "C", "C", "C", "C", "C", "C", "C", "C", "C", "C", "C", "C", "C", "C", "C", "C", "C", "C", "C", "C", "C", "C", "C", "C", "C", "C", "C", "C", "C", "C", "C", "C", "C", "C", "C", "C", "C", "C", "C", "C", "C", "C", "C", "C", "C", "C", "C", "C", "C", "C", "C", "C", "C", "C", "C", "C", "C", "C", "C", "C", "C", "C", "C", "C", "C", "C", "C", "C", "C", "C", "C", "C", "C", "C", "C", "C", "C", "C", "C", "C", "C", "C", "C", "C", "C", "C", "C", "C", "C", "C", "C", "C", "C", "C", "C", "C", "C", "C", "C", "C", "C", "C", "C", "C", "C", "C", "C", "C", "C", "C", "C", "C", "C", "C", "C", "C", "C", "C", "C", "C", "C", "C", "C", "C", "C", "C", "C", "C", "C", "C", "C", "C", "C", "C", "C", "C", "C", "C", "C", "C", "C", "C", "C", "C", "C", "C", "C", "C", "C", "C", "C", "C", "C", "C", "O", "O", "O", "O", "O", "O", "O", "O", "O", "Nb", "Nb", "Nb", "Sn", "Sn", "Nb", "Nb", "Nb", "Sn", "Nb", "Nb", "Nb", "Sn", "Nb", "Nb", "Nb", "Sn", "Nb", "Nb", "Nb", "Sn", "Nb", "Nb", "Nb"], "cartesian_positions_angstrom": [[3.77, 0.726, -15.82], [4.664, 3.438, -15.406], [0.978, 0.15, -15.401], [1.895, 5.144, -15.396], [-0.005, 2.908, -14.634], [-0.386, 5.547, -13.274], [2.473, 1.907, -13.271], [5.438, 1.264, -13.267], [3.773, 5.084, -13.218], [2.488, 4.235, -11.949], [-2.394, 4.392, -11.951], [7.464, 0.084, -11.946], [2.473, 0.128, -11.942], [3.902, 2.149, -11.94], [1.17, 6.439, -11.942], [1.217, 2.177, -11.896], [0.023, 4.33, -11.899], [-1.242, 2.214, -11.898], [2.526, 4.331, -10.565], [-2.504, 4.378, -10.565], [7.524, -0.001, -10.563], [2.504, 0.033, -10.523], [1.254, 2.18, -10.52], [-0.001, 4.355, -10.522], [1.231, 6.511, -10.523], [3.809, 2.172, -10.524], [-1.257, 2.179, -10.519], [3.773, 5.083, -10.046], [6.277, 0.714, -10.02], [2.528, 2.896, -10.018], [5.043, 2.918, -10.014], [-1.26, 5.1, -10.022], [1.266, 5.066, -10.013], [1.236, 0.726, -10.013], [3.773, 0.725, -10.002], [-0.001, 2.906, -10.002], [3.776, 5.087, -8.493], [5.04, 2.915, -8.479], [6.289, 0.723, -8.482], [1.261, 5.083, -8.477], [2.524, 2.902, -8.478], [-1.262, 5.097, -8.48], [1.25, 0.722, -8.476], [3.776, 0.725, -8.469], [-0.003, 2.907, -8.475], [3.779, 3.634, -7.966], [2.517, 5.813, -7.966], [-0.002, 5.811, -7.96], [-2.522, 5.813, -7.962], [2.514, 1.451, -7.961], [5.036, 1.456, -7.962], [-1.258, 3.64, -7.962], [-0.005, 1.453, -7.962], [1.26, 3.63, -7.961], [3.778, 3.638, -6.424], [0.002, 5.812, -6.42], [2.516, 5.814, -6.424], [5.033, 1.456, -6.42], [2.515, 1.455, -6.421], [-2.522, 5.814, -6.419], [-1.258, 3.635, -6.421], [-0.004, 1.454, -6.423], [1.262, 3.632, -6.42], [5.036, 0.001, -5.907], [3.774, 2.185, -5.91], [2.519, 4.361, -5.909], [-1.26, 6.54, -5.912], [6.292, 2.179, -5.905], [1.256, 2.179, -5.909], [0.002, 4.358, -5.908], [-2.517, 4.36, -5.906], [3.772, 6.542, -5.907], [3.775, 2.18, -4.368], [1.26, 6.538, -4.368], [2.517, 4.358, -4.368], [2.52, -0.005, -4.372], [1.255, 2.176, -4.371], [-1.261, 2.181, -4.367], [-2.52, 4.361, -4.365], [0.001, 4.358, -4.37], [7.555, -0.004, -4.367], [5.035, 2.907, -3.855], [3.774, 5.085, -3.854], [6.297, 0.725, -3.856], [-0.0, 2.905, -3.854], [-1.258, 5.083, -3.858], [1.261, 0.723, -3.856], [2.512, 2.903, -3.854], [1.258, 5.084, -3.854], [3.776, 0.724, -3.857], [5.036, 2.907, -2.313], [3.777, 5.088, -2.313], [6.294, 0.727, -2.313], [0.0, 2.907, -2.313], [-1.259, 5.088, -2.313], [1.259, 0.727, -2.313], [2.518, 2.907, -2.313], [1.259, 5.088, -2.313], [3.777, 0.727, -2.313], [-1.259, 3.634, -1.799], [-2.518, 5.814, -1.799], [0.0, 1.454, -1.799], [1.259, 3.634, -1.799], [0.0, 5.814, -1.799], [2.518, 1.454, -1.799], [3.777, 3.634, -1.799], [2.518, 5.814, -1.799], [5.036, 1.454, -1.799], [-1.259, 3.634, -0.257], [-2.518, 5.814, -0.257], [0.0, 1.454, -0.257], [1.259, 3.634, -0.257], [0.0, 5.814, -0.257], [2.518, 1.454, -0.257], [3.777, 3.634, -0.257], [2.518, 5.814, -0.257], [5.036, 1.454, -0.257], [0.0, 4.361, 0.257], [-1.259, 6.541, 0.257], [1.259, 2.18, 0.257], [2.518, 4.361, 0.257], [1.259, 6.541, 0.257], [3.777, 2.18, 0.257], [5.036, 4.361, 0.257], [0.0, 0.0, 0.257], [-1.259, 2.18, 0.257], [0.0, 4.361, 1.799], [-1.259, 6.541, 1.799], [1.259, 2.18, 1.799], [2.518, 4.361, 1.799], [1.259, 6.541, 1.799], [3.777, 2.18, 1.799], [5.036, 4.361, 1.799], [0.0, 0.0, 1.799], [-1.259, 2.18, 1.799], [1.259, 5.088, 2.313], [3.777, 0.727, 2.313], [2.518, 2.907, 2.313], [3.777, 5.088, 2.313], [6.294, 0.727, 2.313], [5.036, 2.907, 2.313], [-1.259, 5.088, 2.313], [1.259, 0.727, 2.313], [0.0, 2.907, 2.313], [1.256, 5.091, 3.857], [3.776, 0.727, 3.853], [2.516, 2.911, 3.856], [3.774, 5.091, 3.857], [6.293, 0.728, 3.854], [5.035, 2.909, 3.855], [-1.257, 5.09, 3.855], [1.256, 0.729, 3.854], [-0.003, 2.91, 3.854], [3.777, 3.635, 4.368], [-0.002, 1.457, 4.369], [2.516, 5.817, 4.368], [-2.517, 5.816, 4.365], [-1.261, 3.636, 4.368], [-0.0, 5.818, 4.374], [2.517, 1.455, 4.366], [5.035, 1.455, 4.368], [1.256, 3.636, 4.366], [3.772, 3.636, 5.908], [2.516, 5.813, 5.906], [-0.003, 5.816, 5.912], [-0.004, 1.457, 5.911], [-2.521, 5.814, 5.906], [-1.262, 3.635, 5.909], [2.515, 1.455, 5.908], [1.254, 3.635, 5.904], [5.031, 1.456, 5.906], [-3.779, 6.541, 6.42], [1.257, 2.182, 6.419], [5.03, 4.359, 6.419], [2.514, 0.003, 6.418], [-0.003, 4.362, 6.417], [3.776, 2.183, 6.418], [5.036, 0.002, 6.416], [2.514, 4.357, 6.42], [-1.266, 2.181, 6.422], [1.25, 2.182, 7.958], [-0.005, 0.002, 7.959], [2.515, -0.0, 7.958], [-0.008, 4.363, 7.956], [2.512, 4.354, 7.959], [5.036, 0.004, 7.957], [-2.525, 4.359, 7.961], [3.777, 2.18, 7.961], [-1.264, 2.182, 7.964], [1.256, 0.727, 8.464], [1.255, 5.088, 8.467], [3.769, 5.083, 8.472], [3.778, 0.727, 8.474], [2.514, 2.896, 8.474], [-1.27, 5.09, 8.477], [6.297, 0.73, 8.476], [-0.011, 2.914, 8.477], [5.032, 2.91, 8.492], [1.253, 5.091, 9.994], [1.256, 0.729, 9.998], [3.761, 5.076, 10.009], [3.79, 0.724, 10.011], [-0.01, 2.924, 10.012], [-1.275, 5.096, 10.018], [2.513, 2.894, 10.014], [6.303, 0.735, 10.016], [5.032, 2.912, 10.048], [-0.001, 5.814, 10.515], [-2.557, 5.822, 10.514], [2.512, 5.813, 10.516], [0.022, 1.481, 10.518], [2.525, 1.422, 10.517], [1.255, 3.64, 10.516], [5.058, 1.453, 10.561], [3.752, 3.615, 10.559], [-1.268, 3.663, 10.561], [0.039, 5.823, 11.89], [2.496, 5.778, 11.891], [1.226, 3.673, 11.892], [-2.665, 5.848, 11.932], [2.552, 1.325, 11.934], [0.088, 1.561, 11.936], [5.125, 1.367, 11.948], [3.646, 3.606, 11.945], [-1.233, 3.765, 11.949], [1.641, 2.458, 13.262], [-1.226, 6.058, 13.261], [7.114, 0.206, 13.267], [5.026, 2.91, 13.209], [1.252, 5.093, 14.632], [4.123, 4.567, 15.377], [-0.639, 2.863, 15.385], [4.047, 1.298, 15.382], [1.252, 0.726, 15.808], [2.226, 3.395, 16.753], [6.008, 0.235, 16.759], [-0.7, 5.094, 16.76], [5.028, 2.908, 17.617], [0.328, 2.37, 18.207], [3.142, 0.704, 18.204], [4.069, 5.644, 18.209], [1.257, 5.084, 19.043], [5.955, 1.261, 19.88], [-1.558, 4.525, 19.881], [3.149, 2.93, 19.882], [1.256, 0.727, 20.464], [4.058, 0.234, 21.329], [3.205, 5.089, 21.332], [0.278, 3.4, 21.331]]}, "structure_relaxed_in_r2scan": {"lattice_angstrom": [[7.553, 0.0, 0.0], [-3.777, 6.541, 0.0], [1.23, 2.202, 38.084]], "species": ["Sn", "Nb", "Nb", "Nb", "Sn", "Nb", "Nb", "Nb", "Sn", "O", "O", "O", "O", "O", "O", "O", "O", "O", "C", "C", "C", "C", "C", "C", "C", "C", "C", "C", "C", "C", "C", "C", "C", "C", "C", "C", "C", "C", "C", "C", "C", "C", "C", "C", "C", "C", "C", "C", "C", "C", "C", "C", "C", "C", "C", "C", "C", "C", "C", "C", "C", "C", "C", "C", "C", "C", "C", "C", "C", "C", "C", "C", "C", "C", "C", "C", "C", "C", "C", "C", "C", "C", "C", "C", "C", "C", "C", "C", "C", "C", "C", "C", "C", "C", "C", "C", "C", "C", "C", "C", "C", "C", "C", "C", "C", "C", "C", "C", "C", "C", "C", "C", "C", "C", "C", "C", "C", "C", "C", "C", "C", "C", "C", "C", "C", "C", "C", "C", "C", "C", "C", "C", "C", "C", "C", "C", "C", "C", "C", "C", "C", "C", "C", "C", "C", "C", "C", "C", "C", "C", "C", "C", "C", "C", "C", "C", "C", "C", "C", "C", "C", "C", "C", "C", "C", "C", "C", "C", "C", "C", "C", "C", "C", "C", "C", "C", "C", "C", "C", "C", "C", "C", "C", "C", "C", "C", "C", "C", "C", "C", "C", "C", "C", "C", "C", "C", "C", "C", "C", "C", "C", "C", "C", "C", "C", "C", "C", "C", "C", "C", "C", "C", "C", "C", "C", "C", "O", "O", "O", "O", "O", "O", "O", "O", "O", "Nb", "Nb", "Nb", "Sn", "Sn", "Nb", "Nb", "Nb", "Sn", "Nb", "Nb", "Nb", "Sn", "Nb", "Nb", "Nb", "Sn", "Nb", "Nb", "Nb", "Sn", "Nb", "Nb", "Nb"], "cartesian_positions_angstrom": [[3.769, 0.715, -15.847], [4.574, 3.396, -15.435], [0.988, 0.145, -15.43], [1.93, 5.213, -15.425], [-0.009, 2.916, -14.674], [-0.233, 5.56, -13.256], [2.404, 1.789, -13.262], [5.372, 1.388, -13.258], [3.772, 5.082, -13.191], [2.465, 4.264, -11.941], [-2.406, 4.366, -11.952], [7.495, 0.091, -11.947], [2.485, 0.106, -11.963], [3.882, 2.156, -11.964], [1.186, 6.462, -11.968], [1.208, 2.216, -11.888], [-0.007, 4.302, -11.888], [-1.203, 2.204, -11.889], [2.525, 4.346, -10.563], [-2.504, 4.377, -10.57], [7.537, 0.003, -10.568], [2.507, 0.027, -10.539], [1.254, 2.184, -10.519], [-0.002, 4.354, -10.519], [1.242, 6.525, -10.541], [3.804, 2.173, -10.539], [-1.254, 2.184, -10.52], [3.78, 5.088, -10.045], [6.286, 0.72, -10.028], [2.531, 2.901, -10.028], [5.041, 2.919, -10.025], [-1.259, 5.103, -10.027], [1.262, 5.081, -10.026], [1.247, 0.729, -10.019], [3.775, 0.725, -10.02], [-0.001, 2.906, -9.995], [3.78, 5.089, -8.493], [5.034, 2.912, -8.482], [6.285, 0.721, -8.482], [1.265, 5.082, -8.484], [2.523, 2.906, -8.483], [-1.258, 5.094, -8.48], [1.254, 0.728, -8.477], [3.778, 0.729, -8.473], [-0.001, 2.909, -8.47], [3.777, 3.637, -7.969], [2.52, 5.811, -7.968], [0.005, 5.814, -7.969], [-2.517, 5.817, -7.966], [2.517, 1.456, -7.964], [5.036, 1.458, -7.96], [-1.261, 3.637, -7.964], [-0.007, 1.453, -7.966], [1.261, 3.632, -7.96], [3.775, 3.636, -6.426], [-0.001, 5.812, -6.428], [2.52, 5.81, -6.424], [5.035, 1.454, -6.419], [2.518, 1.452, -6.423], [-2.521, 5.811, -6.423], [-1.262, 3.638, -6.423], [-0.002, 1.449, -6.425], [1.263, 3.634, -6.42], [5.035, -0.004, -5.915], [3.775, 2.182, -5.91], [2.519, 4.36, -5.904], [-1.26, 6.539, -5.912], [6.295, 2.182, -5.911], [1.258, 2.178, -5.913], [-0.0, 4.36, -5.91], [-2.521, 4.359, -5.906], [3.776, 6.539, -5.907], [3.775, 2.177, -4.368], [1.257, 6.538, -4.372], [2.52, 4.36, -4.363], [2.516, -0.002, -4.37], [1.259, 2.177, -4.37], [-1.256, 2.181, -4.369], [-2.518, 4.357, -4.365], [-0.001, 4.36, -4.368], [7.549, 0.001, -4.366], [5.035, 2.903, -3.854], [3.779, 5.089, -3.854], [6.289, 0.726, -3.854], [0.003, 2.906, -3.853], [-1.261, 5.087, -3.854], [1.257, 0.723, -3.854], [2.517, 2.906, -3.854], [1.258, 5.086, -3.854], [3.775, 0.723, -3.856], [5.036, 2.907, -2.313], [3.777, 5.088, -2.313], [6.294, 0.727, -2.313], [0.0, 2.907, -2.313], [-1.259, 5.088, -2.313], [1.259, 0.727, -2.313], [2.518, 2.907, -2.313], [1.259, 5.088, -2.313], [3.777, 0.727, -2.313], [-1.259, 3.634, -1.799], [-2.518, 5.814, -1.799], [0.0, 1.454, -1.799], [1.259, 3.634, -1.799], [0.0, 5.814, -1.799], [2.518, 1.454, -1.799], [3.777, 3.634, -1.799], [2.518, 5.814, -1.799], [5.036, 1.454, -1.799], [-1.259, 3.634, -0.257], [-2.518, 5.814, -0.257], [0.0, 1.454, -0.257], [1.259, 3.634, -0.257], [0.0, 5.814, -0.257], [2.518, 1.454, -0.257], [3.777, 3.634, -0.257], [2.518, 5.814, -0.257], [5.036, 1.454, -0.257], [0.0, 4.361, 0.257], [-1.259, 6.541, 0.257], [1.259, 2.18, 0.257], [2.518, 4.361, 0.257], [1.259, 6.541, 0.257], [3.777, 2.18, 0.257], [5.036, 4.361, 0.257], [0.0, 0.0, 0.257], [-1.259, 2.18, 0.257], [0.0, 4.361, 1.799], [-1.259, 6.541, 1.799], [1.259, 2.18, 1.799], [2.518, 4.361, 1.799], [1.259, 6.541, 1.799], [3.777, 2.18, 1.799], [5.036, 4.361, 1.799], [0.0, 0.0, 1.799], [-1.259, 2.18, 1.799], [1.259, 5.088, 2.313], [3.777, 0.727, 2.313], [2.518, 2.907, 2.313], [3.777, 5.088, 2.313], [6.294, 0.727, 2.313], [5.036, 2.907, 2.313], [-1.259, 5.088, 2.313], [1.259, 0.727, 2.313], [0.0, 2.907, 2.313], [1.26, 5.087, 3.852], [3.78, 0.727, 3.855], [2.516, 2.906, 3.854], [3.779, 5.087, 3.854], [6.295, 0.725, 3.854], [5.037, 2.906, 3.854], [-1.261, 5.087, 3.854], [1.257, 0.726, 3.856], [0.001, 2.908, 3.854], [3.776, 3.632, 4.364], [-0.002, 1.454, 4.367], [2.518, 5.812, 4.368], [-2.517, 5.814, 4.372], [-1.258, 3.634, 4.366], [0.0, 5.813, 4.366], [2.518, 1.452, 4.367], [5.038, 1.454, 4.369], [1.258, 3.635, 4.372], [3.777, 3.631, 5.905], [2.519, 5.812, 5.911], [-0.001, 5.813, 5.909], [-0.002, 1.451, 5.909], [-2.517, 5.812, 5.914], [-1.261, 3.631, 5.906], [2.518, 1.452, 5.909], [1.259, 3.632, 5.914], [5.037, 1.454, 5.91], [-3.776, 6.54, 6.424], [1.257, 2.177, 6.422], [5.034, 4.355, 6.425], [2.518, -0.0, 6.425], [-0.005, 4.358, 6.422], [3.778, 2.179, 6.424], [5.036, 0.001, 6.421], [2.521, 4.357, 6.423], [-1.26, 2.181, 6.427], [1.259, 2.179, 7.963], [-0.002, -0.004, 7.964], [2.519, 0.002, 7.966], [-0.004, 4.36, 7.962], [2.519, 4.358, 7.963], [5.04, -0.0, 7.961], [-2.52, 4.356, 7.968], [3.779, 2.18, 7.968], [-1.26, 2.182, 7.97], [1.255, 0.725, 8.476], [1.258, 5.086, 8.466], [3.777, 5.083, 8.482], [3.783, 0.728, 8.48], [2.518, 2.9, 8.48], [-1.266, 5.091, 8.479], [6.3, 0.73, 8.483], [-0.001, 2.907, 8.481], [5.034, 2.906, 8.496], [1.259, 5.087, 9.991], [1.26, 0.727, 10.023], [3.773, 5.077, 10.024], [3.788, 0.727, 10.023], [-0.005, 2.917, 10.023], [-1.269, 5.09, 10.024], [2.52, 2.894, 10.026], [6.304, 0.733, 10.029], [5.036, 2.911, 10.048], [0.006, 5.81, 10.516], [-2.541, 5.818, 10.538], [2.512, 5.809, 10.517], [0.017, 1.473, 10.538], [2.527, 1.429, 10.54], [1.26, 3.64, 10.517], [5.053, 1.455, 10.567], [3.764, 3.62, 10.571], [-1.264, 3.65, 10.571], [0.049, 5.78, 11.885], [2.463, 5.792, 11.887], [1.264, 3.691, 11.886], [-2.621, 5.841, 11.962], [2.55, 1.348, 11.963], [0.074, 1.534, 11.966], [5.092, 1.365, 11.946], [3.667, 3.63, 11.952], [-1.202, 3.731, 11.948], [1.492, 2.435, 13.256], [-1.145, 6.207, 13.262], [7.218, 0.066, 13.256], [5.041, 2.913, 13.192], [1.269, 5.079, 14.674], [4.241, 4.598, 15.435], [-0.67, 2.782, 15.424], [4.047, 1.309, 15.43], [1.267, 0.739, 15.847], [2.246, 3.346, 16.737], [6.017, 0.255, 16.754], [-0.713, 5.062, 16.74], [5.024, 2.916, 17.654], [0.315, 2.404, 18.229], [3.152, 0.718, 18.226], [4.067, 5.648, 18.217], [1.245, 5.098, 19.042], [5.952, 1.25, 19.855], [-1.577, 4.548, 19.867], [3.114, 2.937, 19.858], [1.242, 0.738, 20.431], [4.021, 0.31, 21.346], [3.202, 5.134, 21.344], [0.25, 3.4, 21.33]]}}, {"contact_face": "(111)", "contact_strains_percent": [0.7, 0.7], "area_angstrom2": 49.4, "formula": "C198Nb24O18Sn9", "electron_barrier_eV": 4.0, "hole_barrier_eV": 1.3, "interface_energy_J_per_m2": -3.72, "k_mesh": [4, 4, 1], "largest_force_eV_per_angstrom": 0.192, "relaxation_settled": true, "thickest_mixed_layer_angstrom": 0.0, "contact_atoms": 33, "contact_atoms_over_3.6_angstrom_from_the_semiconductors": 25, "structure_from_the_learned_potential": {"lattice_angstrom": [[7.553, 0.0, 0.0], [-3.777, 6.541, 0.0], [-2.596, 3.108, 38.115]], "species": ["Sn", "Nb", "Nb", "Nb", "Sn", "Sn", "Nb", "Nb", "Nb", "O", "O", "O", "O", "O", "O", "O", "O", "O", "C", "C", "C", "C", "C", "C", "C", "C", "C", "C", "C", "C", "C", "C", "C", "C", "C", "C", "C", "C", "C", "C", "C", "C", "C", "C", "C", "C", "C", "C", "C", "C", "C", "C", "C", "C", "C", "C", "C", "C", "C", "C", "C", "C", "C", "C", "C", "C", "C", "C", "C", "C", "C", "C", "C", "C", "C", "C", "C", "C", "C", "C", "C", "C", "C", "C", "C", "C", "C", "C", "C", "C", "C", "C", "C", "C", "C", "C", "C", "C", "C", "C", "C", "C", "C", "C", "C", "C", "C", "C", "C", "C", "C", "C", "C", "C", "C", "C", "C", "C", "C", "C", "C", "C", "C", "C", "C", "C", "C", "C", "C", "C", "C", "C", "C", "C", "C", "C", "C", "C", "C", "C", "C", "C", "C", "C", "C", "C", "C", "C", "C", "C", "C", "C", "C", "C", "C", "C", "C", "C", "C", "C", "C", "C", "C", "C", "C", "C", "C", "C", "C", "C", "C", "C", "C", "C", "C", "C", "C", "C", "C", "C", "C", "C", "C", "C", "C", "C", "C", "C", "C", "C", "C", "C", "C", "C", "C", "C", "C", "C", "C", "C", "C", "C", "C", "C", "C", "C", "C", "C", "C", "C", "C", "C", "C", "C", "C", "C", "O", "O", "O", "O", "O", "O", "O", "O", "O", "Sn", "Nb", "Nb", "Nb", "Sn", "Nb", "Nb", "Nb", "Sn", "Nb", "Nb", "Nb", "Sn", "Nb", "Nb", "Nb", "Sn", "Nb", "Nb", "Nb", "Sn", "Nb", "Nb", "Nb"], "cartesian_positions_angstrom": [[3.852, 3.439, -15.773], [-0.917, 3.97, -15.449], [2.912, 0.724, -15.406], [1.919, 5.586, -15.384], [0.091, 1.289, -14.665], [-0.111, 5.608, -13.318], [5.062, 1.715, -13.287], [2.215, 3.005, -13.27], [4.218, 5.28, -13.217], [5.029, 0.085, -11.971], [2.608, 4.434, -11.956], [3.7, 2.225, -11.943], [-1.326, 6.519, -11.925], [6.278, 2.184, -11.913], [0.075, 4.24, -11.893], [1.25, 2.148, -11.903], [7.526, 0.018, -11.905], [5.085, 4.296, -11.882], [-1.273, 6.522, -10.554], [5.027, 0.026, -10.562], [0.018, 4.349, -10.537], [2.534, 4.376, -10.531], [-1.261, 2.185, -10.528], [3.755, 2.188, -10.524], [1.253, 2.172, -10.523], [7.552, 0.001, -10.517], [5.044, 4.351, -10.498], [1.263, 5.102, -10.029], [3.764, 0.728, -10.022], [6.288, 0.73, -10.018], [1.26, 0.722, -10.003], [-1.25, 5.079, -10.002], [2.51, 2.913, -10.012], [0.0, 2.906, -10.0], [3.781, 5.087, -9.996], [5.03, 2.905, -10.0], [1.275, 5.101, -8.477], [3.773, 0.725, -8.475], [1.261, 0.72, -8.469], [6.293, 0.73, -8.476], [-1.257, 5.088, -8.468], [0.001, 2.902, -8.468], [2.52, 2.917, -8.47], [3.78, 5.087, -8.463], [5.036, 2.905, -8.467], [0.004, 5.813, -7.964], [1.26, 3.64, -7.964], [-2.517, 5.814, -7.947], [0.003, 1.45, -7.958], [-1.255, 3.634, -7.957], [5.033, 1.454, -7.958], [2.517, 1.456, -7.964], [2.528, 5.824, -7.949], [3.781, 3.634, -7.951], [-2.513, 5.812, -6.409], [0.006, 5.814, -6.42], [1.263, 3.636, -6.42], [0.001, 1.452, -6.42], [-1.257, 3.632, -6.419], [5.039, 1.453, -6.415], [3.777, 3.635, -6.415], [2.525, 5.816, -6.41], [2.521, 1.455, -6.421], [0.002, 4.36, -5.908], [5.039, 4.358, -5.901], [3.783, 6.545, -5.898], [1.26, 2.179, -5.911], [2.52, 4.362, -5.898], [-1.254, 2.18, -5.904], [-1.252, 6.542, -5.909], [5.04, -0.001, -5.903], [3.779, 2.18, -5.906], [0.004, 4.359, -4.368], [-2.517, 4.358, -4.365], [2.518, 4.36, -4.359], [7.552, -0.001, -4.358], [-1.258, 2.18, -4.366], [1.262, 2.182, -4.37], [1.261, 6.539, -4.364], [-1.255, 6.541, -4.369], [3.779, 2.179, -4.368], [5.037, 2.905, -3.854], [3.78, 5.085, -3.852], [6.293, 0.728, -3.854], [0.001, 2.905, -3.855], [-1.258, 5.086, -3.857], [1.263, 0.726, -3.856], [2.522, 2.904, -3.853], [1.259, 5.087, -3.852], [3.779, 0.727, -3.856], [5.036, 2.907, -2.313], [3.777, 5.088, -2.313], [6.294, 0.727, -2.313], [0.0, 2.907, -2.313], [-1.259, 5.088, -2.313], [1.259, 0.727, -2.313], [2.518, 2.907, -2.313], [1.259, 5.088, -2.313], [3.777, 0.727, -2.313], [-1.259, 3.634, -1.799], [-2.518, 5.814, -1.799], [0.0, 1.454, -1.799], [1.259, 3.634, -1.799], [0.0, 5.814, -1.799], [2.518, 1.454, -1.799], [3.777, 3.634, -1.799], [2.518, 5.814, -1.799], [5.036, 1.454, -1.799], [-1.259, 3.634, -0.257], [-2.518, 5.814, -0.257], [0.0, 1.454, -0.257], [1.259, 3.634, -0.257], [0.0, 5.814, -0.257], [2.518, 1.454, -0.257], [3.777, 3.634, -0.257], [2.518, 5.814, -0.257], [5.036, 1.454, -0.257], [0.0, 4.361, 0.257], [-1.259, 6.541, 0.257], [1.259, 2.18, 0.257], [2.518, 4.361, 0.257], [1.259, 6.541, 0.257], [3.777, 2.18, 0.257], [5.036, 4.361, 0.257], [0.0, 0.0, 0.257], [-1.259, 2.18, 0.257], [0.0, 4.361, 1.799], [-1.259, 6.541, 1.799], [1.259, 2.18, 1.799], [2.518, 4.361, 1.799], [1.259, 6.541, 1.799], [3.777, 2.18, 1.799], [5.036, 4.361, 1.799], [0.0, 0.0, 1.799], [-1.259, 2.18, 1.799], [1.259, 5.088, 2.313], [3.777, 0.727, 2.313], [2.518, 2.907, 2.313], [3.777, 5.088, 2.313], [6.294, 0.727, 2.313], [5.036, 2.907, 2.313], [-1.259, 5.088, 2.313], [1.259, 0.727, 2.313], [0.0, 2.907, 2.313], [1.259, 5.089, 3.853], [3.776, 0.729, 3.852], [2.514, 2.909, 3.854], [3.773, 5.09, 3.852], [6.291, 0.728, 3.853], [5.035, 2.908, 3.856], [-1.259, 5.09, 3.854], [1.257, 0.731, 3.853], [0.001, 2.911, 3.858], [2.518, 1.454, 4.371], [1.259, 3.638, 4.369], [-1.26, 3.637, 4.365], [-2.52, 5.816, 4.363], [3.776, 3.634, 4.363], [0.0, 5.817, 4.365], [5.034, 1.454, 4.369], [2.516, 5.816, 4.369], [-0.004, 1.455, 4.364], [2.519, 1.455, 5.91], [3.772, 3.636, 5.902], [-1.255, 3.636, 5.904], [1.257, 3.637, 5.906], [-2.522, 5.817, 5.901], [5.034, 1.451, 5.908], [-0.007, 1.458, 5.902], [-0.002, 5.821, 5.906], [2.515, 5.819, 5.911], [-2.518, 4.362, 6.414], [1.257, 2.181, 6.414], [0.002, 4.368, 6.421], [3.778, 2.182, 6.42], [6.289, 2.182, 6.422], [7.552, 0.006, 6.42], [2.515, 4.362, 6.421], [2.511, 0.0, 6.42], [5.034, 0.001, 6.431], [5.032, 4.364, 7.954], [1.252, 2.186, 7.953], [0.001, 4.373, 7.961], [3.777, 2.179, 7.961], [6.292, 2.185, 7.962], [-0.008, 0.008, 7.959], [2.518, 4.361, 7.96], [-1.257, 6.54, 7.958], [5.026, 0.004, 7.976], [-1.262, 5.089, 8.47], [3.773, 5.094, 8.466], [5.033, 2.911, 8.471], [-0.001, 2.922, 8.468], [2.519, 2.902, 8.471], [1.254, 0.728, 8.466], [3.766, 0.727, 8.489], [1.268, 5.09, 8.483], [6.285, 0.735, 8.484], [-1.256, 5.086, 10.002], [5.026, 2.908, 10.002], [3.772, 5.098, 9.998], [0.004, 2.918, 10.004], [2.52, 2.898, 10.008], [1.24, 0.731, 10.004], [1.276, 5.093, 10.032], [3.762, 0.716, 10.039], [6.284, 0.743, 10.033], [3.776, 3.646, 10.515], [-1.266, 3.633, 10.514], [-2.516, 5.811, 10.513], [2.486, 1.432, 10.525], [1.285, 3.628, 10.522], [-0.013, 1.49, 10.524], [0.004, 5.785, 10.561], [2.54, 5.836, 10.56], [5.006, 1.465, 10.557], [-1.3, 3.638, 11.888], [3.791, 3.686, 11.89], [-2.495, 5.785, 11.889], [2.412, 1.363, 11.942], [-0.049, 5.695, 11.947], [1.392, 3.604, 11.94], [-0.027, 1.601, 11.942], [2.649, 5.853, 11.946], [4.944, 1.565, 11.944], [5.032, 0.005, 13.2], [2.96, 2.706, 13.261], [-0.044, 3.397, 13.267], [0.853, 0.449, 13.269], [5.031, 4.365, 14.636], [3.144, 0.047, 15.371], [6.016, 1.616, 15.375], [2.161, 4.888, 15.379], [1.257, 2.18, 15.808], [-0.569, 4.357, 16.755], [4.052, 2.675, 16.757], [4.06, 6.055, 16.761], [1.257, 6.542, 17.606], [-0.633, 2.202, 18.208], [2.217, 3.806, 18.202], [2.184, 0.537, 18.209], [5.034, 4.359, 19.045], [6.906, -0.022, 19.891], [0.302, 4.928, 19.871], [4.105, 1.637, 19.86], [1.249, 2.188, 20.473], [3.077, 4.358, 21.32], [-1.533, 6.059, 21.315], [5.981, 2.651, 21.335]]}, "structure_relaxed_in_r2scan": {"lattice_angstrom": [[7.553, 0.0, 0.0], [-3.777, 6.541, 0.0], [-2.645, 3.072, 38.096]], "species": ["Sn", "Nb", "Nb", "Nb", "Sn", "Sn", "Nb", "Nb", "Nb", "O", "O", "O", "O", "O", "O", "O", "O", "O", "C", "C", "C", "C", "C", "C", "C", "C", "C", "C", "C", "C", "C", "C", "C", "C", "C", "C", "C", "C", "C", "C", "C", "C", "C", "C", "C", "C", "C", "C", "C", "C", "C", "C", "C", "C", "C", "C", "C", "C", "C", "C", "C", "C", "C", "C", "C", "C", "C", "C", "C", "C", "C", "C", "C", "C", "C", "C", "C", "C", "C", "C", "C", "C", "C", "C", "C", "C", "C", "C", "C", "C", "C", "C", "C", "C", "C", "C", "C", "C", "C", "C", "C", "C", "C", "C", "C", "C", "C", "C", "C", "C", "C", "C", "C", "C", "C", "C", "C", "C", "C", "C", "C", "C", "C", "C", "C", "C", "C", "C", "C", "C", "C", "C", "C", "C", "C", "C", "C", "C", "C", "C", "C", "C", "C", "C", "C", "C", "C", "C", "C", "C", "C", "C", "C", "C", "C", "C", "C", "C", "C", "C", "C", "C", "C", "C", "C", "C", "C", "C", "C", "C", "C", "C", "C", "C", "C", "C", "C", "C", "C", "C", "C", "C", "C", "C", "C", "C", "C", "C", "C", "C", "C", "C", "C", "C", "C", "C", "C", "C", "C", "C", "C", "C", "C", "C", "C", "C", "C", "C", "C", "C", "C", "C", "C", "C", "C", "C", "O", "O", "O", "O", "O", "O", "O", "O", "O", "Sn", "Nb", "Nb", "Nb", "Sn", "Nb", "Nb", "Nb", "Sn", "Nb", "Nb", "Nb", "Sn", "Nb", "Nb", "Nb", "Sn", "Nb", "Nb", "Nb", "Sn", "Nb", "Nb", "Nb"], "cartesian_positions_angstrom": [[3.895, 3.48, -15.8], [-0.839, 3.951, -15.46], [3.103, 0.759, -15.439], [1.921, 5.589, -15.345], [0.15, 1.264, -14.675], [-0.145, 5.634, -13.231], [5.113, 1.77, -13.318], [2.244, 2.865, -13.304], [4.064, 5.264, -13.198], [5.05, 0.054, -11.99], [2.587, 4.399, -11.997], [3.722, 2.219, -11.96], [-1.349, 6.56, -11.932], [6.3, 2.174, -11.914], [0.053, 4.223, -11.9], [1.22, 2.147, -11.902], [7.544, 0.029, -11.89], [5.078, 4.308, -11.915], [-1.271, 6.531, -10.559], [5.032, 0.022, -10.572], [0.012, 4.351, -10.542], [2.533, 4.369, -10.558], [-1.259, 2.18, -10.532], [3.763, 2.184, -10.541], [1.254, 2.175, -10.528], [7.548, 0.003, -10.515], [5.046, 4.354, -10.525], [1.265, 5.098, -10.05], [3.77, 0.728, -10.041], [6.287, 0.729, -10.017], [1.258, 0.723, -10.008], [-1.253, 5.084, -10.021], [2.516, 2.913, -10.032], [0.001, 2.906, -10.008], [3.781, 5.086, -10.019], [5.029, 2.904, -10.019], [1.262, 5.092, -8.491], [3.775, 0.731, -8.489], [1.256, 0.726, -8.476], [6.293, 0.727, -8.476], [-1.253, 5.083, -8.483], [-0.002, 2.906, -8.477], [2.52, 2.91, -8.483], [3.777, 5.087, -8.478], [5.03, 2.902, -8.476], [0.001, 5.819, -7.973], [1.261, 3.635, -7.971], [-2.513, 5.812, -7.969], [-0.001, 1.456, -7.958], [-1.261, 3.631, -7.963], [5.034, 1.451, -7.963], [2.515, 1.454, -7.967], [2.516, 5.814, -7.966], [3.776, 3.636, -7.962], [-2.518, 5.813, -6.429], [0.002, 5.814, -6.427], [1.26, 3.637, -6.427], [-0.002, 1.452, -6.42], [-1.26, 3.633, -6.423], [5.036, 1.453, -6.422], [3.777, 3.634, -6.421], [2.52, 5.815, -6.424], [2.519, 1.454, -6.424], [-0.0, 4.361, -5.912], [5.037, 4.362, -5.91], [3.779, 6.54, -5.907], [1.258, 2.181, -5.914], [2.518, 4.362, -5.91], [-1.259, 2.181, -5.906], [-1.26, 6.54, -5.914], [5.036, -0.001, -5.912], [3.777, 2.18, -5.909], [0.001, 4.361, -4.368], [-2.518, 4.36, -4.369], [2.518, 4.361, -4.369], [7.554, -0.0, -4.367], [-1.26, 2.18, -4.366], [1.259, 2.182, -4.371], [1.259, 6.541, -4.37], [-1.258, 6.541, -4.371], [3.777, 2.18, -4.368], [5.034, 2.908, -3.853], [3.777, 5.087, -3.854], [6.294, 0.726, -3.854], [0.0, 2.907, -3.855], [-1.259, 5.087, -3.855], [1.26, 0.728, -3.855], [2.518, 2.907, -3.855], [1.26, 5.088, -3.854], [3.777, 0.726, -3.854], [5.036, 2.907, -2.313], [3.777, 5.088, -2.313], [6.294, 0.727, -2.313], [0.0, 2.907, -2.313], [-1.259, 5.088, -2.313], [1.259, 0.727, -2.313], [2.518, 2.907, -2.313], [1.259, 5.088, -2.313], [3.777, 0.727, -2.313], [-1.259, 3.634, -1.799], [-2.518, 5.814, -1.799], [0.0, 1.454, -1.799], [1.259, 3.634, -1.799], [0.0, 5.814, -1.799], [2.518, 1.454, -1.799], [3.777, 3.634, -1.799], [2.518, 5.814, -1.799], [5.036, 1.454, -1.799], [-1.259, 3.634, -0.257], [-2.518, 5.814, -0.257], [0.0, 1.454, -0.257], [1.259, 3.634, -0.257], [0.0, 5.814, -0.257], [2.518, 1.454, -0.257], [3.777, 3.634, -0.257], [2.518, 5.814, -0.257], [5.036, 1.454, -0.257], [0.0, 4.361, 0.257], [-1.259, 6.541, 0.257], [1.259, 2.18, 0.257], [2.518, 4.361, 0.257], [1.259, 6.541, 0.257], [3.777, 2.18, 0.257], [5.036, 4.361, 0.257], [0.0, 0.0, 0.257], [-1.259, 2.18, 0.257], [0.0, 4.361, 1.799], [-1.259, 6.541, 1.799], [1.259, 2.18, 1.799], [2.518, 4.361, 1.799], [1.259, 6.541, 1.799], [3.777, 2.18, 1.799], [5.036, 4.361, 1.799], [0.0, 0.0, 1.799], [-1.259, 2.18, 1.799], [1.259, 5.088, 2.313], [3.777, 0.727, 2.313], [2.518, 2.907, 2.313], [3.777, 5.088, 2.313], [6.294, 0.727, 2.313], [5.036, 2.907, 2.313], [-1.259, 5.088, 2.313], [1.259, 0.727, 2.313], [0.0, 2.907, 2.313], [1.26, 5.087, 3.855], [3.777, 0.73, 3.854], [2.518, 2.907, 3.854], [3.776, 5.088, 3.855], [6.296, 0.726, 3.855], [5.034, 2.906, 3.855], [-1.259, 5.088, 3.855], [1.259, 0.727, 3.854], [0.001, 2.907, 3.854], [2.517, 1.454, 4.37], [1.26, 3.633, 4.368], [-1.259, 3.633, 4.366], [-2.518, 5.815, 4.369], [3.776, 3.634, 4.369], [0.001, 5.816, 4.366], [5.037, 1.452, 4.37], [2.517, 5.815, 4.372], [0.0, 1.454, 4.369], [2.516, 1.453, 5.911], [3.778, 3.631, 5.91], [-1.259, 3.634, 5.908], [1.26, 3.635, 5.908], [-2.517, 5.816, 5.91], [5.037, 1.455, 5.913], [0.002, 1.453, 5.91], [0.001, 5.814, 5.909], [2.515, 5.814, 5.915], [-2.518, 4.362, 6.42], [1.258, 2.183, 6.424], [0.001, 4.36, 6.422], [3.775, 2.177, 6.425], [6.298, 2.182, 6.424], [7.552, 0.0, 6.424], [2.519, 4.358, 6.425], [2.519, 0.0, 6.425], [5.033, 0.002, 6.429], [5.035, 4.36, 7.957], [1.259, 2.179, 7.966], [0.004, 4.363, 7.962], [3.775, 2.177, 7.966], [6.297, 2.182, 7.966], [-0.004, 0.003, 7.966], [2.519, 4.36, 7.966], [-1.26, 6.543, 7.966], [5.036, -0.002, 7.977], [-1.258, 5.087, 8.469], [3.776, 5.089, 8.473], [5.035, 2.905, 8.474], [0.005, 2.912, 8.478], [2.518, 2.902, 8.481], [1.254, 0.728, 8.482], [3.773, 0.725, 8.489], [1.264, 5.084, 8.491], [6.293, 0.732, 8.49], [-1.259, 5.088, 9.998], [5.036, 2.906, 10.005], [3.775, 5.088, 10.004], [0.007, 2.911, 10.025], [2.518, 2.899, 10.028], [1.251, 0.732, 10.029], [1.272, 5.09, 10.04], [3.772, 0.714, 10.039], [6.287, 0.736, 10.04], [3.784, 3.635, 10.52], [-1.262, 3.639, 10.518], [-2.519, 5.808, 10.517], [2.507, 1.436, 10.546], [1.278, 3.632, 10.545], [-0.01, 1.473, 10.546], [-0.0, 5.793, 10.556], [2.535, 5.827, 10.563], [5.018, 1.46, 10.562], [-1.299, 3.667, 11.888], [3.826, 3.649, 11.891], [-2.528, 5.764, 11.887], [2.445, 1.38, 11.978], [-0.067, 5.72, 11.929], [1.359, 3.608, 11.974], [-0.026, 1.558, 11.974], [2.63, 5.805, 11.941], [4.987, 1.55, 11.938], [5.028, -0.012, 13.175], [2.848, 2.849, 13.272], [-0.116, 3.236, 13.274], [1.04, 0.471, 13.266], [5.032, 4.368, 14.672], [3.199, 0.105, 15.422], [6.014, 1.598, 15.434], [2.038, 4.857, 15.437], [1.252, 2.164, 15.85], [-0.558, 4.386, 16.769], [4.046, 2.661, 16.762], [4.052, 6.098, 16.735], [1.269, 6.531, 17.662], [-0.623, 2.168, 18.2], [2.235, 3.791, 18.236], [2.2, 0.512, 18.238], [5.04, 4.361, 19.046], [6.886, -0.009, 19.925], [0.292, 4.91, 19.866], [4.102, 1.676, 19.843], [1.248, 2.157, 20.443], [3.091, 4.303, 21.308], [-1.503, 6.04, 21.359], [6.019, 2.594, 21.359]]}}], "notes_on_the_results": {"notes": ["the search could add or remove atoms at the chemical potentials given, as if from a reservoir, and the interface energy includes what that gained; had the two crystals been their only source, with pure elements left over, the same cells would give −3.64 J/m², or less if those elements reacted in turn"]}, "run_times": ["structure search with the learned potential PET-MAD, 2 runs (249 atoms): 1,741 to 1,988 s each on 16 vCPUs (AMD EPYC).", "r²SCAN relaxation in our DFT code, 2 runs (249 atoms): 573 to 636 s each on 16 vCPUs (AMD EPYC).", "r²SCAN single point in our DFT code, 2 runs (249 atoms): 642 to 2,216 s each on 16 vCPUs (AMD EPYC, Intel Xeon)."]}